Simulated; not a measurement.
{"step": "RuH2(PF3)* → RuH2* + PF3*", "face": "CsCl-type RuSi(110)", "about": "Part of a network of reactions for the thermal atomic layer deposition of RuSi on itself. The slab was cut from the crystal at rev-vdW-DF2's lattice (a = 2.931 Å), and is 6.3 Å thick, with its lowest 50% of atoms held and Ru and Si outermost. In rev-vdW-DF2 it had the lowest surface energy of 8 endings of 5 low-index faces that aren't polar, each in its smallest cell, at chemical potentials midway between those of the film's equilibria with its two neighbouring solids. In rev-vdW-DF2's tests of this slab with Cl, CO and an adatom, a finer k-mesh than the energies' moved an energy of adsorption by up to 0.03 eV (1.5%), a wider cell (where the site was the same) by 0.02 eV (1.1%), and more held layers by 0.04 eV (2.2%), where the percentages are of those energies' mean size. The film is taken to be this form of the crystal, though it may grow in another, or be amorphous.", "method": "Plane-wave PAW DFT in our DFT code. rev-vdW-DF2 made the structures and vibrations, from starts that learned potentials proposed, and r²SCAN+rVV10, optB88-vdW and RPBE are single points on those structures. optB88-vdW is close kin to rev-vdW-DF2, so their agreement shows little, and RPBE has no dispersion, so it binds large fragments too weakly. A star marks what is adsorbed. Each fragment is alone in its cell on a clean face, where a film that grows is crowded and rough. Energies are electronic, with no zero-point energy unless they say so. The slab is Ru32Si32, with its lowest 32 atoms held, in a cell of 0.97 nm² by 25 Å, with a dipole correction. Its k-mesh is 2×2 shifted for structures and 3×3 for energies, which are extrapolated from a Gaussian smearing of 0.2 eV. Each energy had a search for lower electronic states. rev-vdW-DF2's also tested for a magnet, and the other methods have spin only where it found one. Wavenumbers are with the slab held still, so by the reduced mass the stretch of a bond to one of its atoms is too low, by up to about half where that atom is much the lighter. Reactants and products are each at their lowest found, and apart, from runs that aren't among those timed here. Atoms count as bonded within 1.22 times the sum of their covalent radii plus 0.1 Å, and hollows of different stacking aren't told apart.", "search": "The learned potential PET-MAD began 36 scans and 80 guesses with the bonds half made, and refined the lowest, which it also tried at 24 other places. Another learned potential climbed from 32 copies of the lowest tops. DFT tried 3 of the lowest paths, and a lower one may exist. Moves between sites and conformers are taken to be faster than the step. One calculator jumped between all these structures, which is the likely cause of any warning on its trajectory's energy.", "known_errors": ["Against 15 barriers of small molecules on Ru, Rh, Ir and NiAl, derived from measurements (three are those of functionals that match molecular beams, one of them RPBE), the mean absolute error was 0.41 eV (46% of the mean size) in rev-vdW-DF2, 0.50 (55%) in r²SCAN+rVV10, 0.35 (39%) in optB88-vdW and 0.16 (18%) in RPBE. On average rev-vdW-DF2 put the 7 from the gas 0.56 eV (77%) too low, the 5 splittings on the surface 0.29 eV (31%) too low and the 3 recombinations 0.28 eV (22%) too high. In rev-vdW-DF2, 29 differences between them of over 0.2 eV (0.87 on average) were 58% off, and 86% had the right sign. So rev-vdW-DF2 missed our pass mark (0.2 eV and 25%, with differences under 50% off and 85% right in sign). RPBE met it. Trends between faces are barely tested. No measured case had a halogen, a precursor or a large ligand, or was on Mo or a silicide.", "In all 26 whole reactions that were checked against tabulated enthalpies (of metal halides, carbonyls and RuO₄), all four methods put the way from the gaseous precursor to the film too far uphill, by a mean 1.6 to 1.9 eV a molecule (47% to 57% of the mean size). Their spread doesn't show this error, and how it's shared among the steps is unknown.", "A random 162 steps were searched again on PET-MAD alone, about three times as hard and from another seed. In rev-vdW-DF2 its top was over 0.1 eV lower (about 14% of a typical barrier) in 24, and that much higher in 11. Only 10 of the lower ones were converged saddles that lead to the products, and those were at most 0.5 eV lower.", "As a test of the program alone, VASP made r²SCAN+rVV10 single points on the same structures for 1099 steps of smaller fragments without spin. Its barriers differed from our DFT code's by a mean 0.004 eV (0.6% of their mean size), and by at most 0.03."], "top_above_the_reactants_eV": {"r²SCAN+rVV10": 0.63, "optB88-vdW": 0.6, "RPBE": 0.78}, "reaction_energy_eV": {"rev-vdW-DF2": 0.16, "r²SCAN+rVV10": 0.2, "optB88-vdW": 0.18, "RPBE": 0.29, "range": "0.13 eV, 63% of their mean size (0.04 eV without RPBE)", "signs": "agree"}, "rates": {"about": "By transition-state theory, at kT/h over the highest in free energy of the top and the two sides, with no tunnelling, diffusion or count of equivalent paths. Where two fragments meet, a constant is per site, and is to be multiplied by both coverages. The adsorbate's atoms vibrate harmonically on a rigid slab, with imaginary modes and those under 50 cm⁻¹ raised to that, which understates the entropy of what is loosely bound.", "°C": [200, 300, 400], "forward": {"rev-vdW-DF2_zero_point_change_to_the_top_eV": -0.01, "rev-vdW-DF2_prefactor_over_the_top_at_300_°C_per_s": "1.7e+13", "log10_rate_constant_per_s": {"rev-vdW-DF2": [6.7, 8.0, 8.8], "r²SCAN+rVV10": [6.5, 7.8, 8.7], "optB88-vdW": [6.8, 8.0, 8.9], "RPBE": [4.9, 6.5, 7.6], "range": [1.9, 1.5, 1.3], "range_without_RPBE": [0.3, 0.2, 0.2]}}, "backward": {"rev-vdW-DF2_zero_point_change_to_the_top_eV": 0.01, "rev-vdW-DF2_prefactor_over_the_top_at_300_°C_per_s": "1.3e+13", "log10_rate_constant_per_s": {"rev-vdW-DF2": [8.2, 9.1, 9.8], "r²SCAN+rVV10": [8.3, 9.3, 9.9], "optB88-vdW": [8.5, 9.4, 10.0], "RPBE": [7.7, 8.7, 9.5], "range": [0.8, 0.7, 0.5], "range_without_RPBE": [0.3, 0.3, 0.2]}}}, "in_rev-vdW-DF2": {"apart": {"RuH2(PF3)*": "Ru to 2 Ru and 2 Si; H to 1 Ru (×2)", "RuH2*": "Ru to 2 Ru and 2 Si; H to 1 Ru (×2)", "PF3*": "P to 1 Ru"}, "along_the_path": {"before": {"eV_against_the_top_on_the_structures_mesh": -0.05, "parting_Ru1–F4_Å": 2.52, "bonded": "Ru to 2 Ru and 2 Si; P to 1 Ru; H to 1 Ru"}, "top": {"eV_against_the_top_on_the_structures_mesh": 0.0, "parting_Ru1–F4_Å": 3.2, "bonded": "Ru to 2 Ru and 2 Si; P to 1 Ru; H to 1 Ru"}, "after": {"eV_against_the_top_on_the_structures_mesh": 0.0, "parting_Ru1–F4_Å": 3.2, "bonded": "Ru to 2 Ru and 2 Si; P to 1 Ru; H to 1 Ru"}}, "at_the_top": {"bonds_to_the_slab_Å": {"Ru1–Si(s)": [2.23, 2.33], "Ru1–Ru(s)": [2.69, 2.72], "P3–Ru(s)": [2.21], "H7–Ru(s)": [1.82]}, "own_bonds_Å": {"F2–P3": 1.58, "P3–F4": 1.58, "P3–F5": 1.58, "Ru1–H6": 1.62, "Ru1–H7": 1.72}, "bader_charge_e": -0.77, "bader_charges_e": {"Ru1": -0.4, "F2": -0.8, "P3": 2.36, "F4": -0.8, "F5": -0.8, "H6": -0.17, "H7": -0.16}, "work_function_eV": {"clean": 5.14, "with_it": 5.36}, "d_band_centre_of_the_bonded_atoms_when_clean_eV": -1.33, "largest_move_of_a_slab_atom_Å": 0.37, "wavenumbers_cm-1": "15 44 50 107 152 187 197 197 201 351 353 372 434 488 545 799 814 819 1060 1385 1902", "structure_Å": "Ru1 0.00 0.00 1.50; F2 -0.84 -5.04 2.99; P3 -0.06 -3.87 2.27; F4 -0.65 -2.68 3.13; F5 1.30 -4.02 3.06; H6 -0.24 0.41 3.05; H7 -1.57 0.69 1.67; Si(s) 1.00 1.35 0.03; Si(s) -1.01 -1.48 0.00; Ru(s) -1.88 1.12 -0.07; Ru(s) 1.67 -1.40 -0.13; Ru(s) -0.07 -3.79 0.06"}}, "run_times": ["a search for a fragment's poses with the learned potential PET-MAD (71 atoms): 482 s on 16 vCPUs (AMD EPYC).", "a search for a step's saddles with the learned potential PET-MAD (71 atoms): 2,210 s on 16 vCPUs (AMD EPYC).", "rev-vdW-DF2 search for a saddle and its ends in our DFT code, with the learned potential PET-MAD choosing the steps, 2 runs (71 atoms): 351 to 1,303 s each on 16 vCPUs (AMD EPYC, Intel Xeon).", "rev-vdW-DF2 relaxation of a slab in our DFT code (64 atoms): 22 s on 16 vCPUs (AMD EPYC).", "rev-vdW-DF2 single point on a slab in our DFT code, with a search for lower electronic states, 3 runs (64 to 71 atoms): 13 to 293 s each on 16 vCPUs (AMD EPYC, Intel Xeon).", "r²SCAN+rVV10 single point on a slab in our DFT code, with a search for lower electronic states, 2 runs (64 to 71 atoms): 79 to 103 s each on 16 vCPUs (AMD EPYC).", "optB88-vdW single point on a slab in our DFT code, with a search for lower electronic states, 2 runs (64 to 71 atoms): 22 to 193 s each on 16 vCPUs (AMD EPYC, Intel Xeon).", "RPBE single point on a slab in our DFT code, with a search for lower electronic states, 2 runs (64 to 71 atoms): 19 to 24 s each on 16 vCPUs (AMD EPYC).", "searches for saddles and their ends with a learned potential, and not DFT (71 atoms): 30 s on one shared H100.", "rev-vdW-DF2 force constants of an adsorbate by finite differences in our DFT code, 2 runs (71 atoms): 169 to 463 s each on 16 vCPUs (AMD EPYC)."]}